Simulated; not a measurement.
{"material": "Pm-3m Ni₃Si(100) on Pmmn Ag₃Sn(001)", "family": "joints between two conductors", "design": {"substrate": "Ag3Sn", "film": "Ni3Si", "fit": 1}, "method": "One abrupt interface between two stoichiometric slabs in vacuum, at 0 K, with the film strained to the substrate. Indices are on the axes of each space group's standard setting. Each crystal was relaxed beforehand in r²SCAN+rVV10 in VASP. The learned potential PET-MAD ranked its faces and endings, and with D3 chose the arrangement, and but for magnetic metals and some other magnets set the film's thinning and inner displacements and each slab's far face, which DFT holds as they are. r²SCAN+rVV10 in our DFT code (PAW, 480 eV, dipole correction) relaxed up to 6 Å on each side of the interface, and the same atoms of each slab alone, for up to three pairs of endings. The values are those of the pair with the highest work of separation less the cost of its two cuts, which is the potential's less what the bare slabs gain in DFT.", "check_against_measurements": {"summary": "The works were compared with published values for 30 pairs. The 6 pairs of solid elements, whose values rest on estimated surface energies, were 0.27 J/m² off (root mean square), but the 24 of a metal on a carbide, nitride or boride, mostly measured as liquid drops and then raised by 28% (the median by which the solid metals' calculated surface energies exceed their liquids' measured surface tensions), were 1.3 J/m² too high on average, and their differences hardly beat predicting none (1.15 against 1.26 J/m²). The work functions of 41 faces, nearly all of elements, were 0.31 eV off, and 0.11 eV too low on average. Works between other compounds, and the distance, are unchecked. About a fifth of the library was added after this comparison: most of its magnets, ordered alloys and semimetals, every crystal of over 24 atoms, and those with Pr, Nd or a noble gas.", "properties": {"work of separation": {"bar": "missed, with an error in a change of 1.18 J/m², against a bar of 0.45 and 1.44 for predicting no change", "least_change_taken_as_resolved": "1.45 J/m²"}, "contact potential": {"bar": "missed, with an error in a change of 0.41 eV, against a bar of 0.30 and 0.82 for predicting no change", "least_change_taken_as_resolved": "0.45 eV"}}}, "warnings": ["Nothing tests how far the two crystals would react in time, or whether this interface could be grown. Other faces, endings or oxygen contents can give very different values."], "substrate": {"formula": "Ag3Sn", "space_group": "Pmmn", "lattice_lengths_A": [4.764, 6.022, 5.165], "face": "(001)", "cells_in_the_ending": 1, "outer_planes_before_relaxing": "AgSn, Ag₂ at 0.9 Å, Ag₂ at 2.6 Å", "on_the_relaxed_bare_face": "each element's outermost atom lies at a depth of 0.0 Å for Sn and 0.2 Å for Ag", "bare_work_function_eV": 4.39}, "film": {"formula": "Ni3Si", "space_group": "Pm-3m", "lattice_lengths_A": [3.458, 3.458, 3.458], "face": "(100)", "cells_in_the_ending": 1, "outer_planes_before_relaxing": "Ni₂, NiSi at 1.7 Å", "on_the_relaxed_bare_face": "each element's outermost atom lies at a depth of 0.0 Å for Ni and 1.6 Å for Si", "note": "The lattice lengths are the unstrained crystal's, and the bare levels the strained film's.", "bare_work_function_eV": 5.0}, "fit": "7 cells of Ni₃Si(100) on 3 of Ag₃Sn(001), with [021] along [110], in 86.1 Å² and 184 atoms; the film is strained by +4.1% and −1.2% in the plane and −1.4% along its normal", "values": {"work_of_separation_J_per_m2": 3.22, "shortest_distance_across_A": 2.45, "contact_potential_eV": 0.61}, "standard_errors": {}, "definitions": {"work_of_separation_J_per_m2": "The energy to part the interface into two relaxed slabs, with the film still strained.", "shortest_distance_across_A": "The shortest distance between an atom of the substrate and one of the film.", "contact_potential_eV": "The film's work function less the substrate's, on the bare faces that join."}, "search": ["the learned potential PET-MAD, with D3's dispersion, relaxed 32 placings of 2 pairs of endings, and has a work of separation of 3.26 J/m² for this one", "Ag₃Sn ends, before relaxing and in one cell of its face, in AgSn, Ag₂ at 0.9 Å, Ag₂ at 2.6 Å", "Ni₃Si ends, before relaxing and in one cell of its face, in Ni₂, NiSi at 1.7 Å"], "other_endings": ["in the same DFT with Ni₃Si ending in NiSi, Ni₂ at 1.7 Å, which ranks 1.01 J/m² behind: contact potential +0.03 eV and work of separation 2.20 J/m², with a bare work function of 4.43 eV for Ni₃Si and Ni–Sn nearest across (its joined cell's furthest atom, of Sn, moved 0.30 Å)"], "bonding": "shortest distance across 2.45 Å (Ni–Sn, the film's atom first); contacts within 1.17 times their covalent radii and 0.7 Å of both atoms' shortest: Ni–Sn 13.9 per nm² at 2.45–2.87 Å, Ni–Ag 31.4 per nm² at 2.53–3.13 Å", "structure": {"cell_A": [[4.764, 6.022, 0.0], [-9.527, 6.022, 0.0], [0.0, 0.0, 40.96]], "symbols": "Sn Ag Ag Ag Ag Ag Ag Sn Sn Ag Ag Ag Ag Ag Ag Sn Sn Ag Ag Ag Ag Ag Ag Sn Sn Ag Ag Ag Ag Ag Ag Sn Sn Ag Ag Ag Ag Ag Ag Sn Sn Ag Ag Ag Ag Ag Ag Sn Sn Ag Ag Ag Ag Ag Ag Sn Sn Ag Ag Ag Ag Ag Ag Sn Sn Ag Ag Ag Ag Ag Ag Sn Ni Si Ni Ni Ni Si Ni Ni Ni Si Ni Ni Ni Si Ni Ni Ni Si Ni Ni Ni Si Ni Ni Ni Si Ni Ni Ni Si Ni Ni Ni Si Ni Ni Ni Si Ni Ni Ni Si Ni Ni Ni Si Ni Ni Ni Si Ni Ni Ni Si Ni Ni Ni Si Ni Ni Ni Si Ni Ni Ni Si Ni Ni Ni Si Ni Ni Ni Si Ni Ni Ni Si Ni Ni Ni Si Ni Ni Ni Si Ni Ni Ni Si Ni Ni Ni Si Ni Ni Ni Si Ni Ni Ni Si Ni Ni Ni Si Ni Ni Ni Si Ni Ni", "substrate_atoms": 72, "positions_from_the_learned_potential_A": [[-2.38, 6.02, 6.8], [-2.38, 9.03, 7.03], [-4.76, 7.49, 7.68], [-4.76, 10.57, 7.68], [-2.38, 7.5, 9.43], [-7.14, 4.54, 9.43], [-4.77, 6.02, 10.23], [-4.76, 9.03, 10.29], [-2.38, 6.02, 12.01], [-2.38, 9.03, 12.04], [-4.76, 7.53, 12.88], [-4.76, 10.54, 12.88], [-2.38, 7.53, 14.57], [-2.38, 10.54, 14.57], [-4.76, 6.02, 15.41], [-4.76, 9.03, 15.44], [-2.41, 6.0, 17.24], [-2.39, 9.02, 17.28], [-4.76, 7.54, 18.0], [-4.75, 10.52, 17.9], [-2.45, 7.31, 19.92], [-7.13, 4.73, 19.9], [-4.79, 6.01, 20.38], [-4.56, 9.16, 20.39], [-7.14, 6.02, 6.8], [-7.14, 9.03, 7.03], [0.0, 1.47, 7.68], [0.0, 4.55, 7.68], [-7.14, 7.5, 9.43], [2.38, 4.54, 9.43], [4.76, 6.02, 10.23], [-0.0, 3.01, 10.29], [-7.15, 6.02, 12.01], [-7.15, 9.03, 12.04], [-0.0, 1.5, 12.88], [0.0, 4.52, 12.88], [-7.15, 7.53, 14.57], [2.38, 4.52, 14.57], [0.0, 0.0, 15.41], [0.0, 3.01, 15.44], [-7.13, 6.05, 17.24], [2.39, 3.03, 17.27], [-0.01, 1.55, 17.91], [-0.0, 4.49, 17.92], [-7.1, 7.59, 19.86], [2.37, 4.47, 20.01], [4.68, 6.04, 20.21], [-0.02, 3.01, 20.39], [2.38, 6.02, 6.8], [-2.38, 3.01, 7.03], [0.0, 7.49, 7.68], [-4.76, 4.55, 7.68], [2.38, 7.5, 9.43], [-2.38, 4.54, 9.43], [-0.0, 6.02, 10.23], [-0.0, 9.03, 10.29], [2.38, 6.02, 12.01], [-2.38, 3.01, 12.04], [0.0, 7.53, 12.88], [-4.76, 4.52, 12.88], [-2.38, 1.51, 14.57], [-2.38, 4.52, 14.57], [0.0, 6.02, 15.41], [0.0, 9.03, 15.44], [2.38, 6.03, 17.35], [-2.41, 3.0, 17.28], [-0.03, 7.54, 17.91], [-4.79, 4.5, 17.99], [-2.41, 1.56, 20.04], [-2.46, 4.47, 19.86], [0.06, 6.02, 20.23], [-0.26, 8.91, 20.38], [-2.09, 1.7, 34.16], [-0.04, 2.99, 34.03], [-1.75, 3.42, 32.44], [-0.39, 1.27, 32.44], [-2.09, 1.7, 30.74], [-0.04, 2.99, 30.72], [-1.75, 3.42, 29.04], [-0.39, 1.27, 29.04], [-2.09, 1.7, 27.34], [-0.05, 2.99, 27.34], [-1.75, 3.43, 25.66], [-0.38, 1.27, 25.66], [-2.08, 1.7, 23.99], [-0.05, 3.0, 23.96], [-1.77, 3.42, 22.27], [-0.41, 1.31, 22.35], [-0.73, 8.59, 34.16], [-3.45, 3.85, 34.03], [-5.15, 4.28, 32.44], [0.98, 8.15, 32.44], [-0.73, 8.59, 30.74], [-3.45, 3.85, 30.72], [-5.15, 4.28, 29.04], [0.97, 8.16, 29.04], [-0.73, 8.59, 27.34], [-3.45, 3.85, 27.34], [-5.15, 4.29, 25.66], [0.96, 8.16, 25.63], [-0.77, 8.62, 23.96], [-3.45, 3.87, 23.92], [-5.15, 4.35, 22.36], [1.01, 8.15, 22.36], [-4.13, 9.45, 34.16], [-6.85, 4.71, 34.03], [-3.79, 11.17, 32.44], [-2.43, 9.02, 32.44], [-4.13, 9.45, 30.74], [-6.85, 4.71, 30.72], [-3.79, 11.17, 29.04], [-2.43, 9.02, 29.04], [-4.13, 9.45, 27.34], [-6.85, 4.71, 27.34], [-3.79, 11.16, 25.64], [-2.43, 9.01, 25.67], [-4.09, 9.42, 23.96], [-6.86, 4.7, 23.91], [-3.78, 11.15, 22.34], [-2.42, 9.02, 22.15], [2.0, 4.28, 34.16], [4.04, 5.57, 34.03], [2.34, 6.0, 32.44], [-5.83, 9.88, 32.44], [1.99, 4.29, 30.74], [4.04, 5.57, 30.72], [2.34, 6.0, 29.04], [-5.83, 9.88, 29.04], [2.0, 4.28, 27.34], [4.04, 5.57, 27.34], [2.34, 6.0, 25.66], [-5.82, 9.87, 25.63], [1.99, 4.29, 23.99], [4.03, 5.58, 23.91], [2.33, 6.01, 22.29], [-5.87, 9.88, 22.36], [-1.41, 5.14, 34.16], [0.64, 6.43, 34.03], [-1.07, 6.87, 32.44], [0.29, 4.71, 32.44], [-1.41, 5.15, 30.74], [0.64, 6.43, 30.72], [-1.07, 6.87, 29.04], [0.29, 4.71, 29.04], [-1.41, 5.14, 27.34], [0.63, 6.44, 27.34], [-1.07, 6.87, 25.63], [0.29, 4.72, 25.66], [-1.41, 5.13, 23.97], [0.65, 6.43, 23.92], [-1.07, 6.88, 22.35], [0.31, 4.68, 22.36], [-4.81, 6.01, 34.16], [-2.77, 7.29, 34.03], [-4.47, 7.73, 32.44], [-3.11, 5.57, 32.44], [-4.81, 6.01, 30.74], [-2.77, 7.29, 30.72], [-4.47, 7.73, 29.04], [-3.11, 5.57, 29.04], [-4.81, 6.0, 27.34], [-2.77, 7.3, 27.34], [-4.47, 7.73, 25.65], [-3.11, 5.58, 25.65], [-4.81, 6.01, 24.0], [-2.76, 7.31, 23.91], [-4.47, 7.67, 22.35], [-3.07, 5.57, 22.31], [-8.21, 6.87, 34.16], [-6.17, 8.15, 34.03], [1.66, 2.56, 32.44], [-6.51, 6.43, 32.44], [-8.21, 6.87, 30.74], [-6.17, 8.16, 30.72], [1.66, 2.56, 29.04], [-6.51, 6.44, 29.04], [-8.21, 6.87, 27.34], [-6.17, 8.16, 27.34], [1.66, 2.56, 25.66], [-6.52, 6.43, 25.65], [-8.22, 6.88, 23.96], [-6.17, 8.14, 23.92], [1.67, 2.57, 22.28], [-6.55, 6.44, 22.3]], "relaxed_positions_A": [[-2.38, 6.02, 6.8], [-2.38, 9.03, 7.03], [-4.76, 7.49, 7.68], [-4.76, 10.57, 7.68], [-2.38, 7.5, 9.43], [-7.14, 4.54, 9.43], [-4.77, 6.02, 10.23], [-4.76, 9.03, 10.29], [-2.38, 6.02, 12.01], [-2.38, 9.03, 12.04], [-4.76, 7.53, 12.88], [-4.76, 10.54, 12.88], [-2.38, 7.53, 14.57], [-2.38, 10.54, 14.57], [-4.76, 6.02, 15.41], [-4.76, 9.03, 15.44], [-2.41, 6.0, 17.25], [-2.39, 9.03, 17.24], [-4.77, 7.55, 18.04], [-4.74, 10.5, 17.94], [-2.45, 7.31, 19.88], [-7.13, 4.72, 19.87], [-4.79, 6.01, 20.44], [-4.53, 9.17, 20.48], [-7.14, 6.02, 6.8], [-7.14, 9.03, 7.03], [0.0, 1.47, 7.68], [0.0, 4.55, 7.68], [-7.14, 7.5, 9.43], [2.38, 4.54, 9.43], [4.76, 6.02, 10.23], [-0.0, 3.01, 10.29], [-7.15, 6.02, 12.01], [-7.15, 9.03, 12.04], [0.0, 1.5, 12.88], [0.0, 4.52, 12.88], [-7.15, 7.53, 14.57], [2.38, 4.52, 14.57], [0.0, 0.0, 15.41], [0.0, 3.01, 15.44], [-7.12, 6.04, 17.25], [2.4, 3.04, 17.26], [0.01, 1.55, 17.91], [-0.02, 4.47, 17.92], [-7.11, 7.57, 19.88], [2.38, 4.45, 20.11], [4.69, 6.04, 20.22], [-0.03, 3.01, 20.44], [2.38, 6.02, 6.8], [-2.38, 3.01, 7.03], [0.0, 7.49, 7.68], [-4.76, 4.55, 7.68], [2.38, 7.5, 9.43], [-2.38, 4.54, 9.43], [-0.0, 6.02, 10.23], [-0.0, 9.03, 10.29], [2.38, 6.02, 12.01], [-2.38, 3.01, 12.04], [0.0, 7.53, 12.88], [-4.76, 4.52, 12.88], [-2.38, 1.51, 14.57], [-2.38, 4.52, 14.57], [0.0, 6.02, 15.41], [0.0, 9.03, 15.44], [2.38, 6.02, 17.45], [-2.41, 2.98, 17.27], [-0.03, 7.56, 17.94], [-4.77, 4.49, 18.04], [-2.42, 1.56, 20.13], [-2.45, 4.48, 19.88], [0.04, 6.0, 20.23], [-0.29, 8.89, 20.47], [-2.08, 1.71, 34.23], [-0.04, 3.0, 34.1], [-1.74, 3.43, 32.51], [-0.38, 1.28, 32.51], [-2.08, 1.71, 30.81], [-0.04, 3.0, 30.79], [-1.74, 3.43, 29.11], [-0.38, 1.28, 29.11], [-2.08, 1.71, 27.41], [-0.04, 3.0, 27.41], [-1.75, 3.43, 25.72], [-0.38, 1.27, 25.73], [-2.05, 1.71, 24.04], [-0.04, 3.0, 24.02], [-1.78, 3.44, 22.29], [-0.41, 1.32, 22.37], [-0.72, 8.59, 34.23], [-3.44, 3.86, 34.1], [-5.14, 4.29, 32.51], [0.98, 8.16, 32.51], [-0.72, 8.59, 30.81], [-3.44, 3.86, 30.79], [-5.15, 4.29, 29.11], [0.98, 8.16, 29.11], [-0.72, 8.59, 27.41], [-3.44, 3.86, 27.41], [-5.14, 4.28, 25.72], [0.97, 8.16, 25.69], [-0.77, 8.61, 24.01], [-3.45, 3.88, 23.99], [-5.14, 4.35, 22.42], [1.02, 8.14, 22.43], [-4.12, 9.45, 34.23], [-6.84, 4.72, 34.1], [-3.78, 11.17, 32.51], [-2.42, 9.02, 32.51], [-4.13, 9.45, 30.81], [-6.84, 4.72, 30.79], [-3.78, 11.17, 29.11], [-2.42, 9.02, 29.11], [-4.12, 9.45, 27.41], [-6.85, 4.72, 27.41], [-3.78, 11.17, 25.69], [-2.42, 9.02, 25.73], [-4.07, 9.42, 24.01], [-6.85, 4.7, 23.96], [-3.77, 11.15, 22.36], [-2.42, 9.02, 22.19], [2.0, 4.29, 34.23], [4.04, 5.58, 34.1], [2.34, 6.01, 32.51], [-5.83, 9.88, 32.51], [2.0, 4.29, 30.81], [4.04, 5.58, 30.79], [2.34, 6.01, 29.11], [-5.83, 9.88, 29.11], [2.0, 4.29, 27.41], [4.04, 5.58, 27.41], [2.34, 6.01, 25.71], [-5.82, 9.88, 25.68], [1.96, 4.28, 24.04], [4.04, 5.58, 23.97], [2.34, 6.01, 22.35], [-5.87, 9.89, 22.43], [-1.4, 5.15, 34.23], [0.64, 6.44, 34.1], [-1.06, 6.87, 32.51], [0.3, 4.72, 32.51], [-1.4, 5.15, 30.81], [0.64, 6.44, 30.79], [-1.06, 6.87, 29.11], [0.3, 4.72, 29.11], [-1.4, 5.15, 27.41], [0.64, 6.44, 27.41], [-1.06, 6.87, 25.69], [0.29, 4.72, 25.73], [-1.38, 5.11, 24.02], [0.64, 6.44, 23.98], [-1.08, 6.88, 22.36], [0.32, 4.68, 22.37], [-4.8, 6.01, 34.23], [-2.76, 7.3, 34.1], [-4.46, 7.73, 32.51], [-3.1, 5.58, 32.51], [-4.81, 6.01, 30.81], [-2.76, 7.3, 30.79], [-4.46, 7.73, 29.11], [-3.1, 5.58, 29.11], [-4.8, 6.01, 27.41], [-2.76, 7.3, 27.41], [-4.47, 7.74, 25.72], [-3.09, 5.58, 25.7], [-4.81, 6.01, 24.07], [-2.76, 7.31, 23.96], [-4.47, 7.67, 22.42], [-3.07, 5.58, 22.37], [-8.21, 6.87, 34.23], [-6.16, 8.16, 34.1], [1.66, 2.57, 32.51], [-6.51, 6.44, 32.51], [-8.21, 6.87, 30.81], [-6.16, 8.16, 30.79], [1.66, 2.57, 29.11], [-6.51, 6.44, 29.11], [-8.21, 6.87, 27.41], [-6.17, 8.16, 27.41], [1.66, 2.57, 25.72], [-6.52, 6.44, 25.71], [-8.23, 6.9, 24.01], [-6.16, 8.13, 23.99], [1.7, 2.55, 22.29], [-6.54, 6.44, 22.36]], "largest_force_eV_per_A": 0.018}, "run_times": ["structure search with the learned potential PET-MAD and D3 (184 atoms): 243 s on 16 vCPUs (AMD EPYC).", "r²SCAN+rVV10 relaxation of a slab in our DFT code, 5 runs (72 to 184 atoms): 72 to 602 s each on 16 vCPUs (AMD EPYC).", "r²SCAN+rVV10 single point of a slab in our DFT code, 2 runs (184 atoms): 412 to 622 s each on 60 vCPUs (AMD EPYC).", "r²SCAN+rVV10 single point of a slab in our DFT code, 3 runs (72 to 112 atoms): 76 to 198 s each on 16 vCPUs (AMD EPYC)."]}